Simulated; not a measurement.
{"material": "amorphous Sc₀.₉Tb₀.₁O₁.₂₉N₀.₁₄ on GaN", "family": "amorphous insulators on GaN and silicon carbide", "design": {"channel": "GaN", "host": "Sc", "guest": "Tb", "share": 0.1, "nitrogen": 0.1}, "what": "one cell of amorphous Sc₀.₉Tb₀.₁O₁.₂₉N₀.₁₄", "formula": "Sc38Tb4N6O54", "method": "Quenched from the melt with the learned potential PET-MAD, which also gave the vibrations, and relaxed with its cell in r²SCAN (our DFT code). The gap with vibrations is from one snapshot, so its difference from the gap at rest is noisy. A gap is at Γ. It passes over one filled level for every 20 anions, and up to as many empty ones that are spread over fewer than ten atoms. The optical permittivity is from r²SCAN in VASP.", "check_against_measurements": {"summary": "Barriers for holes were compared with 18 photoemission values from three groups, mostly of simple oxides on GaN. A change of insulator within one group's values was 0.63 eV off, against 1.03 eV for predicting no change, but among the metal oxides alone it was hardly better than predicting no change. Barriers for electrons failed the same check (1.6 eV off, no better than no change), and oxynitrides, the interface's own dipole and the other properties are unchecked.", "properties": {"barrier for holes": {"bar": "missed, with an error in a change of 0.63 eV, where 0.5 was allowed and predicting no change gives 1.03", "least_change_taken_as_resolved": "0.65 eV"}}, "failed": {"barrier for electrons": "an error in a change of 1.63 eV, against a bar of 0.50 and 1.60 for predicting no change"}}, "known_limit": "Against 12 measured cases on GaN and SiC, ten of this method's conduction edges were within about 0.8 eV, as often high as low. MgO's was about 3 eV too low, and that of an oxide of Al and Ti 1.5 eV too high. So a change in the barrier for electrons between insulators was no better than predicting none. Where our DFT code holds a lanthanide's 4f shell in the core, it uses pslibrary's PAW files with an added f projector. That projector was set by agreement with VASP, so a repeat in VASP isn't wholly independent.", "caveats": ["The learned potential treated Tb as Y. DFT has Tb with its 4f shell in the core, so the edges leave out any 4f levels.", "By our own rule, a cell is partly crystallised if its cations' strongest Bragg peak is over half a perfect crystal's. Glassy ones have 0.15 to 0.4 of it, and some lie between.", "The hybrid's gaps of these glasses can miss those of real films by about 2 eV either way. Silica's is 9.9 eV against a measured 8.9 (Afanas'ev and Stesmans, 2000), and MgO's barriers on GaN are 2.3 eV for holes and 0.1 for electrons, against a measured 1.2 and 2.8 (Supardan and colleagues, 2019)."], "quench_ps": 13.8, "partly_crystallised": false, "gap_ev": {"r2scan": 3.697, "hse06": 4.688, "dielectric_dependent_pbe0": 5.22, "dielectric_dependent_pbe0_with_vibrations": 4.982}, "cations": {"Sc": {"anions_around": 5.658, "median_bond_angstrom": 2.114}, "Tb": {"anions_around": 6.5, "median_bond_angstrom": 2.335}}, "largest_force_left_ev_angstrom": 0.033, "structure_from_learned_potential": {"lattice_angstrom": [[10.888, 0.0, 0.0], [0.0, 10.888, 0.0], [0.0, 0.0, 10.888]], "sites_fractional": [["Sc", 0.9212, 0.8158, 0.5915], ["Sc", 0.8227, 0.5166, 0.1845], ["O", 0.1211, 0.708, 0.4323], ["Sc", 0.3813, 0.4339, 0.9018], ["Sc", 0.6974, 0.8396, 0.7454], ["O", 0.3499, 0.2701, 0.4659], ["O", 0.7854, 0.6651, 0.8116], ["Sc", 0.8015, 0.1348, 0.2076], ["O", 0.8528, 0.9441, 0.7215], ["O", 0.9654, 0.6374, 0.6209], ["Sc", 0.157, 0.484, 0.0658], ["N", 0.127, 0.4848, 0.2725], ["O", 0.3759, 0.7578, 0.2593], ["Sc", 0.6404, 0.5662, 0.922], ["Sc", 0.0886, 0.2781, 0.8838], ["Sc", 0.3095, 0.1475, 0.8168], ["Sc", 0.6719, 0.8098, 0.1104], ["Tb", 0.5365, 0.6457, 0.3946], ["O", 0.3647, 0.0019, 0.7357], ["O", 0.1977, 0.4347, 0.87], ["Sc", 0.2874, 0.3898, 0.3259], ["O", 0.6953, 0.0935, 0.3489], ["O", 0.0721, 0.2448, 0.4326], ["O", 0.2875, 0.8687, 0.9547], ["O", 0.8916, 0.9144, 0.4305], ["Sc", 0.4777, 0.9497, 0.9033], ["O", 0.8408, 0.6955, 0.111], ["N", 0.4404, 0.023, 0.4234], ["Sc", 0.5358, 0.1804, 0.3993], ["O", 0.4839, 0.2653, 0.2348], ["Sc", 0.2826, 0.3421, 0.6233], ["Sc", 0.822, 0.0128, 0.9539], ["N", 0.1573, 0.2078, 0.7171], ["Sc", 0.5985, 0.2185, 0.9269], ["Sc", 0.8439, 0.3351, 0.9178], ["O", 0.6276, 0.8137, 0.3079], ["O", 0.2, 0.1544, 0.9776], ["O", 0.4117, 0.5187, 0.3017], ["N", 0.01, 0.9142, 0.9248], ["Sc", 0.0223, 0.5457, 0.4476], ["Sc", 0.5176, 0.443, 0.1656], ["O", 0.5155, 0.8182, 0.7656], ["O", 0.8064, 0.9564, 0.1419], ["O", 0.6337, 0.9883, 0.5983], ["Sc", 0.2125, 0.806, 0.5495], ["Tb", 0.145, 0.9725, 0.078], ["O", 0.6398, 0.5118, 0.515], ["O", 0.6978, 0.3034, 0.7896], ["O", 0.6625, 0.4909, 0.2727], ["Tb", 0.7422, 0.136, 0.6772], ["Sc", 0.0093, 0.3004, 0.6045], ["O", 0.1353, 0.447, 0.582], ["Sc", 0.8996, 0.7397, 0.9399], ["Sc", 0.0166, 0.0349, 0.7532], ["O", 0.9225, 0.1603, 0.8602], ["O", 0.5999, 0.5472, 0.7427], ["Sc", 0.3427, 0.1983, 0.1128], ["O", 0.0144, 0.3531, 0.0501], ["O", 0.6484, 0.0524, 0.8465], ["Sc", 0.1568, 0.7999, 0.843], ["O", 0.7819, 0.479, 0.0052], ["O", 0.0548, 0.6509, 0.8933], ["O", 0.5487, 0.3969, 0.9814], ["O", 0.3264, 0.3937, 0.0803], ["O", 0.3082, 0.031, 0.2016], ["O", 0.4201, 0.6101, 0.8929], ["O", 0.2326, 0.6871, 0.7075], ["Sc", 0.2724, 0.1049, 0.3799], ["Sc", 0.4234, 0.6548, 0.7081], ["Sc", 0.4004, 0.7254, 0.0513], ["Sc", 0.7435, 0.3899, 0.4202], ["O", 0.9259, 0.1327, 0.5932], ["O", 0.9659, 0.3947, 0.7818], ["O", 0.4398, 0.1318, 0.9629], ["O", 0.3979, 0.4887, 0.6217], ["N", 0.7383, 0.7607, 0.5704], ["O", 0.4184, 0.2956, 0.7646], ["O", 0.1613, 0.9814, 0.4539], ["O", 0.6411, 0.2665, 0.5322], ["O", 0.4055, 0.763, 0.5388], ["Sc", 0.2095, 0.68, 0.261], ["Sc", 0.703, 0.9169, 0.4415], ["Sc", 0.4604, 0.9358, 0.5978], ["Sc", 0.5592, 0.3974, 0.6518], ["O", 0.8895, 0.6103, 0.3367], ["O", 0.0921, 0.8805, 0.674], ["O", 0.1009, 0.8192, 0.1988], ["O", 0.8488, 0.3296, 0.2672], ["N", 0.5093, 0.8859, 0.0741], ["O", 0.2394, 0.6404, 0.0845], ["Sc", 0.0366, 0.2957, 0.2482], ["Sc", 0.0841, 0.5458, 0.7445], ["O", 0.8821, 0.4256, 0.5292], ["O", 0.2192, 0.2394, 0.2448], ["Sc", 0.004, 0.0718, 0.4301], ["Tb", 0.923, 0.7979, 0.264], ["Sc", 0.7738, 0.589, 0.6362], ["Sc", 0.4515, 0.9195, 0.2524], ["O", 0.9846, 0.1073, 0.2415], ["O", 0.5713, 0.6366, 0.0845], ["O", 0.7504, 0.1918, 0.0343], ["O", 0.7385, 0.8479, 0.9372]]}, "structure_after_r2scan": {"lattice_angstrom": [[11.158, 0.06, -0.073], [0.06, 10.777, 0.261], [-0.073, 0.261, 10.748]], "sites_fractional": [["Sc", 0.9189, 0.8189, 0.6012], ["Sc", 0.8224, 0.5105, 0.187], ["O", 0.1262, 0.6997, 0.4336], ["Sc", 0.3752, 0.4344, 0.9083], ["Sc", 0.6953, 0.8392, 0.7469], ["O", 0.349, 0.2779, 0.4502], ["O", 0.7807, 0.6588, 0.8135], ["Sc", 0.8062, 0.1354, 0.2138], ["O", 0.8503, 0.9411, 0.7314], ["O", 0.9633, 0.6366, 0.6223], ["Sc", 0.1426, 0.5002, 0.0479], ["N", 0.1259, 0.4855, 0.2635], ["O", 0.3713, 0.7551, 0.2594], ["Sc", 0.6368, 0.5653, 0.9212], ["Sc", 0.0865, 0.2717, 0.8875], ["Sc", 0.3077, 0.1594, 0.8075], ["Sc", 0.6678, 0.8041, 0.1171], ["Tb", 0.5152, 0.6369, 0.4118], ["O", 0.3788, 0.0211, 0.7304], ["O", 0.1944, 0.4301, 0.8716], ["Sc", 0.2904, 0.3898, 0.2891], ["O", 0.6964, 0.1001, 0.3524], ["O", 0.0796, 0.2381, 0.4326], ["O", 0.2876, 0.8753, 0.9516], ["O", 0.8923, 0.9137, 0.433], ["Sc", 0.4804, 0.9593, 0.8996], ["O", 0.8403, 0.6916, 0.1129], ["N", 0.4429, 0.0283, 0.4201], ["Sc", 0.5365, 0.185, 0.3949], ["O", 0.4834, 0.2608, 0.2247], ["Sc", 0.2971, 0.3714, 0.5956], ["Sc", 0.8197, 0.0095, 0.9597], ["N", 0.1448, 0.1944, 0.7235], ["Sc", 0.6052, 0.2221, 0.9324], ["Sc", 0.8486, 0.3354, 0.9199], ["O", 0.6173, 0.8108, 0.3165], ["O", 0.2083, 0.1566, 0.9774], ["O", 0.4174, 0.5171, 0.2921], ["N", 0.0118, 0.9026, 0.9312], ["Sc", 0.0232, 0.543, 0.4448], ["Sc", 0.5263, 0.4446, 0.1654], ["O", 0.5149, 0.8204, 0.7689], ["O", 0.8021, 0.9518, 0.1505], ["O", 0.6359, 0.9871, 0.6], ["Sc", 0.207, 0.8029, 0.5533], ["Tb", 0.1506, 0.973, 0.0789], ["O", 0.655, 0.5124, 0.518], ["O", 0.6961, 0.3098, 0.7889], ["O", 0.6665, 0.4759, 0.2734], ["Tb", 0.7441, 0.137, 0.6768], ["Sc", 0.0194, 0.2921, 0.6033], ["O", 0.1356, 0.4489, 0.5843], ["Sc", 0.8956, 0.7342, 0.9405], ["Sc", 0.0162, 0.0304, 0.7595], ["O", 0.9221, 0.1553, 0.8679], ["O", 0.5847, 0.555, 0.7424], ["Sc", 0.3451, 0.1938, 0.1073], ["O", 0.0104, 0.3531, 0.0478], ["O", 0.65, 0.0559, 0.8513], ["Sc", 0.1565, 0.787, 0.8595], ["O", 0.7754, 0.4724, 0.0085], ["O", 0.0492, 0.6327, 0.9064], ["O", 0.5444, 0.3972, 0.9795], ["O", 0.3208, 0.3992, 0.0861], ["O", 0.311, 0.0281, 0.201], ["O", 0.4118, 0.6108, 0.8976], ["O", 0.231, 0.6803, 0.7168], ["Sc", 0.2737, 0.1071, 0.3791], ["Sc", 0.4226, 0.6626, 0.7115], ["Sc", 0.3992, 0.7274, 0.0535], ["Sc", 0.751, 0.3842, 0.4259], ["O", 0.927, 0.1286, 0.5933], ["O", 0.9665, 0.3927, 0.7816], ["O", 0.4422, 0.1443, 0.9537], ["O", 0.4137, 0.5126, 0.5771], ["N", 0.7417, 0.7642, 0.5752], ["O", 0.4048, 0.3202, 0.7488], ["O", 0.1684, 0.9766, 0.4565], ["O", 0.6371, 0.2683, 0.5341], ["O", 0.3965, 0.7736, 0.5442], ["Sc", 0.2072, 0.6789, 0.2587], ["Sc", 0.7036, 0.9149, 0.4418], ["Sc", 0.4623, 0.9418, 0.5972], ["Sc", 0.563, 0.4037, 0.6497], ["O", 0.8874, 0.606, 0.3388], ["O", 0.0875, 0.8743, 0.6809], ["O", 0.099, 0.8194, 0.2033], ["O", 0.8571, 0.3264, 0.2715], ["N", 0.5093, 0.8872, 0.075], ["O", 0.2338, 0.652, 0.0752], ["Sc", 0.0398, 0.2942, 0.2447], ["Sc", 0.0819, 0.5412, 0.7445], ["O", 0.8896, 0.4188, 0.5309], ["O", 0.2153, 0.2327, 0.2343], ["Sc", 0.0103, 0.0663, 0.4341], ["Tb", 0.9227, 0.8, 0.2633], ["Sc", 0.7802, 0.5883, 0.6367], ["Sc", 0.4519, 0.916, 0.2568], ["O", 0.9855, 0.1033, 0.2441], ["O", 0.5721, 0.6353, 0.0827], ["O", 0.755, 0.1912, 0.0369], ["O", 0.738, 0.844, 0.9416]]}, "run_times": ["r²SCAN and HSE06 on the channel's crystal in our DFT code (4 atoms): 11 s on 16 vCPUs (Intel Xeon).", "melt, quench and vibrations of the glass with PET-MAD, 6 runs (102 atoms): 1,616 to 1,749 s each on 4 vCPUs (AMD EPYC).", "r²SCAN relaxation of the glass in our DFT code, 6 runs (102 atoms): 193 to 547 s each on 16 vCPUs (Intel Xeon).", "levels of the glass in our DFT code, once with HSE06 and twice with dielectric-dependent PBE0, 6 runs (102 atoms): 389 to 582 s each on 16 vCPUs (Intel Xeon).", "melt and quench of the insulator on the channel with PET-MAD, 10 runs (293 atoms): 1,023 to 1,816 s each on 16 vCPUs (AMD EPYC).", "r²SCAN relaxation of the stack in our DFT code, 10 runs (383 atoms): 546 to 1,021 s each on 16 vCPUs (Intel Xeon)."]}